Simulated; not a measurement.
{"formula": "AgNb(PO4)2", "space_group": "C2/m", "property": "point defect", "of": {"defect": "Sr on Ag's site"}, "method": {"name": "r²SCAN supercell at one k-point, searched from several starting structures in PBEsol, corrected for its size, and set against HSE06's band edges", "program": "VASP 6.6.1, with our DFT code for the band edges and the permittivity, and pydefect 0.10.1 for the correction"}, "notes": ["Charges from +1 to −1 were calculated, in a supercell of 48 atoms whose images lie 9.6 Å apart. There, at one mean-value k-point, away from Γ, VASP relaxed ten defect structures with PBEsol, and then, with r²SCAN, the best at each charge that the defect held. A relaxation stops, often at its first step in the second functional, once it is predicted to gain under 4 meV more in the first or 8 meV in the second, and that gain is counted. One that runs out of steps may have up to 50 meV left. The size correction (after Kumagai and Oba) uses a static permittivity of 7.0 to 11.9 by axis.", "Only the nearest neighbours are listed, so longer bonds may be left out.", "The remaining notes are on the crystal's structure and ground state.", "r²SCAN puts Cu's and Ag's filled d levels too high, so such a compound's gap is typically 0.8 to 1.5 eV too narrow, and can close."], "caution": "Some of these results are doubtful; see the notes after them.", "structure": {"cell": {"a": 8.635, "b": 5.275, "c": 8.038, "beta": 98.95}, "sites": [["Ag", "2a", 0, 0, 0], ["Nb", "2c", 0, 0, 0.5], ["P", "4i", 0.3177, 0, 0.2892], ["O", "4i", 0.1997, 0, 0.4176], ["O", "4i", 0.2401, 0, 0.1112], ["O", "8j", 0.076, 0.2647, 0.6672]], "relaxed_in": "r²SCAN", "starting_structure": "a calculated one from the Alexandria database"}, "values": {"stable_charges": null, "transition_levels": null, "formation_energy_with_fermi_level_at_valence_band_top_eV": null, "formation_energy_with_fermi_level_in_mid_gap_eV": null}, "ground_state": {"method": "r²SCAN", "program": "our DFT code", "energy_above_hull_meV_per_atom": 16, "magnetic_order": "none"}, "notes_on_the_results": {"notes": ["The band edges are HSE06's, by our DFT code, 3.0 eV apart. Aligned by the mean electrostatic potential, HSE06's valence-band top lies 0.82 eV below r²SCAN's, and its conduction-band bottom 0.36 eV above r²SCAN's, whose gap is 1.81 eV with the supercell's settings. Unless it is said below, a deep level stays put while those edges move, so its depth changes by that edge's shift.", "The defect's levels aren't settled, since at a charge of −1 the whole cell rearranged. Started from the same rearrangement, the perfect supercell gains nothing that matters in PBEsol, so the rearrangement is the defect's own, and reaches too far for this cell.", "The study goes on without counting those runs of the defect, so none of the numbers below is settled. That leaves no calculated state at a charge of −1, though one there may be stable. It may lie far lower, so any formation energy below may be far too high, and any charge beyond those that were calculated is a guess. As the Fermi level rises through the gap, the defect's charge goes from +1 to 0. (+1/0) lies 2.12 eV above the valence-band top and 0.87 eV below the conduction-band bottom: its electron traps itself on a single Nb (one with 6 O neighbours). That comes from the closed shell's own orbital, counted from the band edge, which avoids the self-interaction that spreads such a carrier. This level moves with that edge, so HSE06's shift is no part of its depth.", "At a charge of +1, it has 6 O at 2.38 to 2.75 Å, where Ag had 2 O at 2.13 Å, and lies 1.2 Å off the site. At a charge of 0 the defect has the trapped electron. 80% of its orbital is on one Nb. The Nb's 6 bonds to O, of 1.95 to 2.06 Å, lengthen by between 0.03 and 0.07 Å.", "Formation energy, not settled: 0.89 eV with the Fermi level in mid-gap (−0.60 eV at the valence-band top and 1.52 eV at the conduction-band bottom), under the conditions of growth that favour the defect most, with chemical potentials, counted from the elements at 0 K, of −7.63 eV for Sr and 0.00 eV for Ag, in equilibrium with elemental Ag, solid AgPO₃ from the Materials Project and solid SrAgP₃O₉ (structure by analogy). Where the energy is below zero, the defect would form until it had moved the Fermi level. These energies put the crystal 16 meV per atom above its competing phases of other formulas, which is within the functional's error, so it is taken as level with them, which narrows the chemical potentials' range or fixes them.", "At a charge of 0 the defect can capture a hole from the valence-band top, which frees 2.12 eV. Its luminescence isn't settled, since its levels aren't, so these numbers are only for information. The atoms then move, by 2.1 amu^½ Å in mass-weighted distance, and give 0.79 eV to phonons, so the emission peaks at 1.33 eV. Of that relaxation, 0.36 eV is the correction for the cell's size, mostly for the ions' polarisation beyond it. The motion and its forces are only those within the cell. By the forces that set off that motion, the phonons' mean energy is 110 meV, and so the Huang–Rhys factor is 7.2. That makes the band 0.69 eV wide at half its height in the cold, and 0.70 eV at 300 K. The two states' parabolas cross 0.56 eV up, which is the classical barrier to capture without light. Any error in HSE06's gap passes into these energies.", "At a charge of +1 and −1 at least one starting structure didn't settle, or rearranged the whole cell, and is left out. At a charge of −1 the extra electrons spread widely from each of the search's usual starting structures that settled in PBEsol, whose conduction band lies too low. A DX centre isn't ruled out."], "on_the_method": {"known_error": "Twenty donors' levels were 0.15 eV from measured ones on average, but the seven deeper than 0.1 eV were 0.4 off and the worst 1.4; formation energies were 0.5 eV off for Schottky and Frenkel pairs, nearly all in halides, and a like calculation of neutral oxygen vacancies was 0.8 eV off."}}, "run_times": {"this_property": ["Our DFT code, r²SCAN single point (12 atoms, 63 k-points): 8 s on 4 vCPUs (Intel Xeon).", "Our DFT code, HSE06 single point with band energies (12 atoms, 63 k-points, bands at 5 k-points): 1.8 min on 16 vCPUs (Intel Xeon).", "Our DFT code, r²SCAN single point with band energies (12 atoms, 108 k-points, bands at 4 k-points): 8 s on 4 vCPUs (Intel Xeon).", "Our DFT code, r²SCAN DFPT Γ-point phonons, permittivity and Born charges with their ground state (12 atoms, 96 k-points, further k-points of its own for the field's response): 28 s on 16 vCPUs (AMD EPYC).", "pydefect, finite-size charge corrections, 12 runs: 2 to 3 s each on 4 vCPUs (Intel Xeon), summing to 27 s.", "Its runs, timed or not, include those on the perfect crystal, and any on an element, but not those behind its hull of competing phases."]}}